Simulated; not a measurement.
{"title": "The residual resistivity of TiSi2 (C54) with Zr on sites of Ti, 24.8 for each 100 of all its sites, which is 74% of its Ti sites", "composition, at.%": {"Ti": 8.6, "Si": 66.7, "Zr": 24.8}, "the perfect crystal": "TiSi2 (C54), Fddd (70)", "series": ["The residual resistivity of TiSi2 (C54) with Zr on sites of Ti", "The residual resistivity of TiSi2 (C54) with defects, about 25 for each 100 of all the crystal's sites", "The residual resistivity of silicides with Zr on sites of the other element, about 25 for each 100 of all the crystal's sites"], "method": "The Kubo–Greenwood formula, summed by our own script on the levels and velocities of plane-wave PAW DFT in VASP 6.6.1, in r²SCAN, PBEsol and LDA, all on structures that PBEsol relaxed at 400 eV on 2×2×2 k-points. Each method has one self-consistent run on each cell, on 8 other inequivalent k-points, at 400 eV, with a Gaussian smearing of 0.1 eV and the PBE PAW datasets Si, Ti_pv and Zr_sv. The runs have no spin, and no moments were tried. A periodic cell conducts perfectly by itself, so each one's conductivity, as a mean over directions, was summed with an added scattering rate η of 0.1 to 0.5 eV (a Lorentzian's half width), and fitted to 1/(ρ + aη) + cη. The result is the cells' mean ρ, and the extrapolation is our own. The atoms are at rest, so it leaves out phonons, as well as grain boundaries, surfaces, spin–orbit coupling and localisation beyond the cell.", "structures found by": "Three supercells of different shapes each had 70 Ti and 140 Si sites. In each, 52 random Ti atoms were replaced by Zr. Each cell was shaken and relaxed on the learned potential PET-MAD, and PBEsol then relaxed its atoms and its cell. The disorder is frozen in, and wasn't annealed. We didn't calculate whether the crystal would hold so much, or would hold it in this form, so a real film may instead have other defects, clusters or a second phase.", "our tests": "We compared about 680 of our results with about 3 defects for each 100 sites, in PBEsol, with the dilute limit by another method and program, which they needn't match exactly. In hosts with ample carriers, about 530 defects with no spin gave a median of 0.99 times that limit, with four fifths between 0.78 and 1.22 times, and all between 0.3 and 2.5. Another 70 weak scatterers, whose limit is under 5 µΩ·cm, gave 0.8 to 2.3 times, and 34 that were run with spin 0.2 to 1.9. In semimetals and other hosts with few carriers, 46 gave 0.1 to 3.3 times. That leaves out the cases that we call unresolved and ten whose guests lay in another place, and no larger amount was compared. The functionals share these errors, so their spread is no bound on them.", "lab check": "This method narrowly passed its lab check on crystals. r²SCAN (or PBEsol, for three with moments) was off by a factor of 1.32 on average, where our limit for passing is 1.35, against the measured residual resistivities of 21 crystals with 2 to 26% of vacancies or solutes. It gave 0.6 to 1.3 times the measured value, but 3.5 times for one nitride whose perfect crystal is unstable. It put in the right order all ten pairs that differ only in amount, and whose measured values differ by over 20%. None had interstitials or exchanged atoms, and none was of NiAl, TiN, Ru, Mo, Rh or Ir.", "doubts": ["Some of these results are doubtful; see the notes after them."], "the methods' range, as % of their mean": 3, "each element's rough share of the states at the Fermi level within the atoms' spheres, in r²SCAN, %": {"Ti": 27, "Si": 25, "Zr": 48}, "the first cell": {"vectors, Å": [[-4.99, -12.738, 4.412], [4.992, 4.253, 13.256], [-12.481, 8.498, 4.422]], "atoms, Å": [["Si", -16.22, -3.42, 11.05], ["Si", -3.77, -9.18, 6.55], ["Si", -14.9, -2.95, 13.25], ["Si", -2.54, -5.61, 8.78], ["Si", -3.81, -3.48, 6.63], ["Si", -3.81, -0.83, 6.64], ["Si", -2.52, -2.92, 8.85], ["Si", -2.51, 2.95, 8.82], ["Si", -1.25, 0.8, 6.63], ["Si", -1.25, 3.45, 6.62], ["Si", 0.0, 1.34, 8.84], ["Si", -5.02, -5.57, 13.3], ["Si", -3.74, -7.69, 11.03], ["Si", -3.76, -5.03, 11.06], ["Si", -2.47, -7.15, 13.32], ["Si", -2.47, -1.36, 13.33], ["Si", -1.26, -3.45, 11.06], ["Si", -1.25, -0.79, 11.06], ["Si", -0.03, -2.9, 13.33], ["Si", 0.01, 2.95, 13.27], ["Si", 1.26, 0.82, 11.05], ["Si", 1.26, 3.52, 11.04], ["Si", 2.51, 1.33, 13.25], ["Si", -2.48, -5.56, 17.59], ["Si", -1.18, -7.67, 15.41], ["Si", -1.2, -4.98, 15.51], ["Si", -4.95, -11.32, 4.34], ["Si", -5.01, -5.68, 4.41], ["Si", 1.2, -3.51, 15.52], ["Si", 1.23, -0.85, 15.48], ["Si", -2.57, -7.14, 4.41], ["Si", -2.5, -1.31, 4.43], ["Si", -1.23, -3.52, 2.21], ["Si", -1.24, -0.81, 2.21], ["Si", -12.48, 5.57, 8.84], ["Si", -4.99, -9.82, 8.82], ["Si", -6.31, 0.78, 6.62], ["Si", -6.3, 3.43, 6.64], ["Si", -5.05, 1.35, 8.9], ["Si", -9.94, -5.57, 13.29], ["Si", -3.74, 5.04, 6.61], ["Si", -8.71, -5.0, 11.09], ["Si", -2.53, 5.67, 8.89], ["Si", -7.45, -1.41, 13.32], ["Si", -6.27, -3.47, 11.11], ["Si", -6.25, -0.73, 11.04], ["Si", -5.06, -2.92, 13.31], ["Si", -5.02, 2.89, 13.21], ["Si", -3.8, 0.84, 11.05], ["Si", -3.79, 3.5, 11.05], ["Si", -2.5, 1.32, 13.25], ["Si", -2.51, 7.15, 13.18], ["Si", -1.26, 5.1, 11.05], ["Si", -6.28, -4.97, 15.41], ["Si", 0.02, 5.62, 13.19], ["Si", -4.99, -1.36, 17.68], ["Si", -3.74, -3.45, 15.47], ["Si", -3.75, -0.83, 15.48], ["Si", -2.47, -2.89, 17.67], ["Si", -7.52, -1.35, 4.47], ["Si", -1.26, 0.74, 15.48], ["Si", -1.26, 3.44, 15.47], ["Si", -5.04, -2.89, 4.48], ["Si", -4.99, 2.94, 4.41], ["Si", -3.74, 0.8, 2.2], ["Si", -8.73, -9.23, 6.59], ["Si", -2.49, 1.33, 4.41], ["Si", -7.51, -5.58, 8.77], ["Si", -6.21, -7.68, 6.55], ["Si", -6.23, -5.03, 6.63], ["Si", -4.96, -7.14, 8.76], ["Si", -5.04, -1.35, 8.79], ["Si", -8.71, 4.99, 6.62], ["Si", -8.69, 7.74, 6.69], ["Si", -7.5, 5.66, 8.89], ["Si", -12.46, -1.39, 13.26], ["Si", -11.25, -3.46, 11.1], ["Si", -11.23, -0.78, 11.04], ["Si", -9.96, -2.96, 13.25], ["Si", -9.98, 2.93, 13.26], ["Si", -8.69, 0.83, 11.06], ["Si", -8.69, 3.49, 11.03], ["Si", -7.44, 1.35, 13.21], ["Si", -7.49, 7.16, 13.19], ["Si", -6.25, 5.04, 11.05], ["Si", -6.26, 7.69, 10.99], ["Si", -4.99, 5.61, 13.2], ["Si", -9.98, -1.33, 17.72], ["Si", -8.65, -3.5, 15.41], ["Si", -8.67, -0.82, 15.47], ["Si", -7.49, -2.86, 17.67], ["Si", -7.46, 2.96, 17.67], ["Si", -6.22, 0.75, 15.47], ["Si", -6.22, 3.48, 15.52], ["Si", -4.99, 1.37, 17.68], ["Si", -9.95, 2.85, 4.47], ["Si", -3.78, 5.02, 15.52], ["Si", -3.74, 7.76, 15.43], ["Si", -7.58, 1.33, 4.45], ["Si", -12.49, -5.6, 8.78], ["Si", -11.23, -7.66, 6.59], ["Si", -11.22, -5.06, 6.62], ["Si", -9.96, -7.13, 8.76], ["Si", -10.0, -1.32, 8.84], ["Si", -8.71, -3.46, 6.64], ["Si", -8.75, -0.73, 6.57], ["Si", -7.48, -2.89, 8.79], ["Si", -7.49, 2.88, 8.83], ["Si", -13.8, 0.83, 11.02], ["Si", -1.3, -5.06, 6.63], ["Si", -12.48, 1.31, 13.26], ["Si", 0.02, -1.31, 8.85], ["Si", -11.18, 5.06, 11.06], ["Si", -11.17, 7.67, 11.04], ["Si", -9.95, 5.61, 13.22], ["Si", 2.55, 2.96, 8.82], ["Si", -8.67, 9.21, 10.99], ["Si", -13.67, -0.77, 15.52], ["Si", -7.47, 9.88, 13.26], ["Si", 0.01, -5.65, 13.31], ["Si", -11.25, 0.76, 15.53], ["Si", -11.23, 3.44, 15.47], ["Si", -10.05, 1.34, 17.72], ["Si", -9.95, 7.15, 17.75], ["Si", -8.72, 5.04, 15.48], ["Si", -8.73, 7.72, 15.46], ["Si", -7.47, 5.6, 17.73], ["Si", -7.47, 11.44, 17.69], ["Si", -6.17, 9.34, 15.46], ["Si", -11.21, -0.7, 19.83], ["Si", -9.94, 5.6, 4.36], ["Si", -15.06, -1.32, 8.79], ["Si", -8.78, 0.81, 19.88], ["Si", -13.78, -0.78, 6.64], ["Si", -12.49, -2.93, 8.85], ["Si", -12.52, 2.9, 8.77], ["Si", -11.2, 0.78, 6.58], ["Si", -11.23, 3.42, 6.62], ["Si", -9.97, 1.35, 8.77], ["Si", -9.89, 7.16, 8.88], ["Ti", -3.73, -6.34, 15.45], ["Ti", -1.25, -2.14, 15.49], ["Ti", -3.76, -6.35, 6.59], ["Ti", -5.01, -8.48, 4.41], ["Ti", -3.75, 6.39, 11.04], ["Ti", -6.22, -2.13, 15.49], ["Ti", -7.49, -4.25, 13.25], ["Ti", -8.73, -6.36, 6.59], ["Ti", -6.27, -2.12, 6.63], ["Ti", -12.44, -4.26, 13.25], ["Ti", -8.71, -2.1, 19.86], ["Ti", -8.75, 2.12, 6.64], ["Ti", -5.0, 4.25, 17.68], ["Ti", -6.25, 2.15, 11.04], ["Ti", -11.24, 2.15, 19.88], ["Ti", -12.47, 0.01, 17.68], ["Ti", -13.74, 2.09, 6.64], ["Ti", -8.72, 6.37, 11.05], ["Zr", -1.25, -6.37, 11.06], ["Zr", -2.49, -8.52, 8.83], ["Zr", -1.26, 2.16, 11.04], ["Zr", -2.52, 0.01, 8.84], ["Zr", 0.0, 4.27, 8.84], ["Zr", -2.5, -4.26, 13.28], ["Zr", -3.75, -2.15, 2.23], ["Zr", 0.01, 0.0, 13.27], ["Zr", -6.23, -10.6, 6.59], ["Zr", 2.52, 4.28, 13.24], ["Zr", -1.25, -2.13, 6.64], ["Zr", -2.52, -4.25, 4.42], ["Zr", 1.28, 2.12, 6.62], ["Zr", 0.03, -0.01, 4.42], ["Zr", -5.01, 4.27, 8.83], ["Zr", -3.75, 2.12, 15.47], ["Zr", -4.99, -0.02, 13.27], ["Zr", -1.26, 6.38, 15.45], ["Zr", -2.51, 4.27, 13.26], ["Zr", -4.99, -4.23, 17.64], ["Zr", -7.5, -4.26, 4.43], ["Zr", -3.77, 2.11, 6.64], ["Zr", -5.02, 0.01, 4.42], ["Zr", -6.24, -6.36, 11.03], ["Zr", -7.47, -8.47, 8.8], ["Zr", -3.77, -2.11, 11.07], ["Zr", -5.02, -4.25, 8.85], ["Zr", -11.19, -2.14, 15.47], ["Zr", -8.73, 2.1, 15.47], ["Zr", -9.97, -0.01, 13.27], ["Zr", -6.24, 6.39, 15.46], ["Zr", -7.48, 4.25, 13.26], ["Zr", -4.98, 8.51, 13.21], ["Zr", -11.24, -2.12, 6.63], ["Zr", -7.49, 0.02, 17.69], ["Zr", -6.23, 6.37, 6.63], ["Zr", -7.48, 4.24, 4.4], ["Zr", -8.73, -2.11, 11.05], ["Zr", -9.99, -4.24, 8.84], ["Zr", -7.51, 0.0, 8.82], ["Zr", 1.26, -2.13, 11.08], ["Zr", -0.01, -4.25, 8.83], ["Zr", -8.71, 10.65, 15.47], ["Zr", -9.96, 8.52, 13.25], ["Zr", -10.0, 4.26, 17.7], ["Zr", -11.2, 6.37, 6.63], ["Zr", -7.46, 8.51, 17.66], ["Zr", -13.74, -2.09, 11.03], ["Zr", -14.97, -4.24, 8.84], ["Zr", -11.24, 2.13, 11.02], ["Zr", -12.5, 0.02, 8.82], ["Zr", -9.98, 4.24, 8.83]]}, "notes_on_the_results": {"doubts": ["In r²SCAN the cells differ so much that the value is over 15% unsure.", "In r²SCAN, PBEsol and LDA a higher range of η moves the value by over 20%.", "The perfect crystal should give zero, but gives 1.1 µΩ·cm in r²SCAN, 1.4 µΩ·cm in PBEsol and 1.4 µΩ·cm in LDA, as the fit can take low transitions between a crystal's own bands for scattering. So the method may not resolve this value, which could be much too high."]}, "run_times": ["relaxations with the learned potential PET-MAD, and not DFT, 4 runs (210 atoms): 28 to 32 s each on 4 vCPUs (AMD EPYC, Intel Xeon).", "PBEsol relaxation, in VASP, 4 runs (210 atoms): 601 to 3,445 s each on 32 vCPUs (AMD EPYC, Intel Xeon).", "r²SCAN single point with optical matrix elements, in VASP, 6 runs (210 atoms): 2,737 to 3,675 s each on 32 vCPUs (AMD EPYC, Intel Xeon).", "PBEsol single point with optical matrix elements, in VASP, 6 runs (210 atoms): 1,251 to 2,745 s each on 32 vCPUs (AMD EPYC, Intel Xeon).", "LDA single point with optical matrix elements, in VASP, 6 runs (210 atoms): 875 to 2,620 s each on 32 vCPUs (AMD EPYC, Intel Xeon)."]}